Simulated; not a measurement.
{"formula": "CsHgFe2Cl8", "space_group": "C2", "property": "magnetic ground state among collinear orders", "method": {"name": "r²SCAN+U+rVV10 (U = 2.5 eV on Fe)", "program": "dft", "known_error": "On oxides and halides with a U in our tests, it told rightly whether a magnet has a net moment or is an antiferromagnet in 158 of 184, missed measured ordered moments by 0.3 μB on average, and gave an order to 10 of 11 that really have none. Its competing phases and elements may have used any of our builds. Put on one zero, their energies agreed within 0.13 meV per atom in nine of ten, but about one magnetic run in fifty ended in another state."}, "notes": ["The moments are spins alone, and a site's is that within a sphere whose radius is about 0.4 of its atom's shortest bond.", "A label such as Cl4 counts that element's sites, in the structure's order.", "The values with spin–orbit coupling rest on a further run, with no atom moved and the spins started along c. All the others leave it out.", "With a U, an order of the d orbitals can distort a crystal far more than it really does."], "caution": "Some of these results are doubtful; see the notes after them.", "structure": {"cell": {"a": 10.064, "b": 7.333, "c": 9.693, "beta": 102.47}, "sites": [["Cs", "2a", 0, 0, 0], ["Hg", "2b", 0, 0.0033, 0.5], ["Fe", "4c", 0.096, 0.4928, 0.2864], ["Cl", "4c", 0.0381, 0.7392, 0.7114], ["Cl", "4c", 0.046, 0.2507, 0.7108], ["Cl", "4c", 0.1745, 0.4761, 0.09], ["Cl", "4c", 0.2457, 0.4807, 0.4995]], "relaxed_in": "r²SCAN+U+rVV10 (U = 2.5 eV on Fe)", "starting_structure": "a calculated one from the Alexandria database"}, "values": {"magnetic_order": "ferromagnetic", "kind_of_order_is_decided_in_this_method": false, "net_moment_μB_per_formula_unit": 9.0, "magnetisation_T": 0.3, "site_moments_μB": {"Fe": 3.71, "Cl4": 0.09, "Cl3": 0.11, "Cl2": 0.09, "Cl1": 0.09}, "spin_polarisation_at_fermi_level_percent": -100, "whole_band_gap_of_the_insulating_spin_eV": 3.14, "with_spin_orbit": {"sizes_of_spin_moments_μB": {"Fe": 3.71}, "net_spin_moment_μB_per_formula_unit": 8.99}, "without_it_on_the_same_k_points": {"sizes_of_spin_moments_μB": {"Fe": 3.71}, "net_spin_moment_μB_per_formula_unit": 9.0}, "list_of_orders": [{"order": "parallel spins", "energy_meV_per_magnetic_atom": 0}, {"order": "spins opposed in none of the Fe–Fe pairs at 4.93 Å, all at 5.47 Å and none at 5.89 Å", "energy_meV_per_magnetic_atom": 1.3}, {"order": "spins opposed in all of the Fe–Fe pairs at 4.93 Å, none at 5.47 Å and none at 5.89 Å", "energy_meV_per_magnetic_atom": 7.1}, {"order": "spins opposed in all of the Fe–Fe pairs at 4.93 Å, all at 5.47 Å and none at 5.89 Å", "energy_meV_per_magnetic_atom": 8.9}]}, "ground_state": {"method": "r²SCAN+U+rVV10", "program": "dft", "energy_above_hull_meV_per_atom": 95}, "notes_on_the_results": {"notes": ["By their coarse meshes of k-points, the list's energies can be several meV off.", "The polarisation is averaged over about 0.1 eV, and is negative since it favours the minority spin.", "The crystal's relaxation began in space group C2/m with 12 atoms in the primitive cell, and didn't keep that symmetry.", "The magnetic order is undecided, since the lowest states are too close to rank with confidence. One of them has opposed spins and no net moment, and the values are for another.", "This is the lowest state found from 15 collinear starts. The list's distances and energies, per Fe, are from rougher runs with fewer k-points, on the structure relaxed from parallel spins. With the full k-points, and relaxed only where that promised a gain, the best other state lies 1.3 meV per Fe higher. The list leaves out further states, from +10.9 up.", "The electrons with a U may settle in several states, and this is the lowest that a search found in this cell. The orbitals with a U have less symmetry than the starting structure, and the atoms were free to follow.", "The ground state's Fermi level lies about 0.3 eV above a gap of about 1.1 eV, with 1 electron between them for every 12 atoms, and about 0.2 eV below a gap of about 1.2 eV, with 1 hole between them for every 12 atoms. It is a half-metal, with its gap in the majority spin.", "The crystal comes out as a metal with its U, which suits insulators: a U favours moments, and an order of charges or orbitals that would open a gap can be missed."]}}